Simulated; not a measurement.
{"formula": "Y2MgS4", "space_group": "Fd-3m", "property": "point defect", "of": {"defect": "F on S's site"}, "method": {"name": "r²SCAN supercell at one k-point, searched from several starting structures in PBEsol, corrected for its size, and set against HSE06's band edges", "program": "VASP 6.6.1, with our DFT code for the band edges and the permittivity, and pydefect 0.10.1 for the correction"}, "notes": ["Charges from +1 to −1 were calculated, in a supercell of 56 atoms whose images lie 11.1 Å apart. There, at one mean-value k-point, away from Γ, VASP relaxed ten defect structures with PBEsol, and then, with r²SCAN, the best at each charge that the defect held. A relaxation stops, often at its first step in the second functional, once it is predicted to gain under 4 meV more in the first or 8 meV in the second, and that gain is counted. One that runs out of steps may have up to 50 meV left. The size correction (after Kumagai and Oba) uses a static permittivity of 11.8.", "The remaining notes are on the crystal's structure and ground state.", "The gap in r²SCAN is typically 20 to 30% too narrow, by our tests."], "caution": "Some of these results are doubtful; see the notes after them.", "structure": {"origin_choice": 2, "cell": {"a": 11.141}, "sites": [["Y", "16c", 0, 0, 0], ["Mg", "8b", 0.375, 0.375, 0.375], ["S", "32e", 0.2456, 0.2456, 0.2456]], "relaxed_in": "r²SCAN", "starting_structure": "a calculated one from the Materials Project"}, "values": {"host_band_gap_eV": 2.78, "stable_charges": [1, 0], "further_charges_may_be_stable": true, "transition_levels": [{"charges": "+1/0", "above_valence_band_eV": 2.74, "below_conduction_band_eV": 0.04, "kind": "shallow donor"}], "formation_energy_with_fermi_level_at_valence_band_top_eV": {"+1": -1.63, "0": 1.1}, "formation_energy_with_fermi_level_in_mid_gap_eV": -0.24, "growth_for_these_energies": {"favours_the_defect": "most", "chemical_potentials_from_elements_at_0_K_eV": {"F": -5.42, "S": -2.69}, "in_equilibrium_with": ["the phases into which the crystal would decompose, in its place", "solid MgS from the Materials Project", "solid Y₂S₃ (structure by analogy)", "solid MgF₂ from the Materials Project", "solid Y₃S₄ (structure by analogy)"]}}, "ground_state": {"method": "r²SCAN", "program": "our DFT code", "energy_above_hull_meV_per_atom": 11, "magnetic_order": "none"}, "notes_on_the_results": {"notes": ["Aligned by the mean electrostatic potential, HSE06's valence-band top lies 0.40 eV below r²SCAN's, and its conduction-band bottom 0.10 eV above r²SCAN's, whose gap is 2.28 eV with the supercell's settings. Unless it is said below, a deep level stays put while those edges move, so its depth changes by that edge's shift.", "The level (+1/0) is shallow: no deeper state of its electron was found by a search that began in PBEsol, and a hydrogen-like model with a calculated band mass of 0.46 free-electron masses binds it by roughly 0.045 eV.", "At a charge of +1, it has 3 Y at 2.36 Å, where S had 1 Mg at 2.50 Å and 3 Y at 2.74 Å (of which 1 Mg is now 4.53 Å away), and lies 0.8 Å off the site, and one Mg atom has moved 1.2 Å away from the defect's site.", "These energies put the crystal 11 meV per atom above its competing phases of other formulas, which is within the functional's error, so it is taken as level with them, which narrows the chemical potentials' range or fixes them.", "At a charge of −1 the extra electrons spread widely from each of the search's usual starting structures that settled in PBEsol, whose conduction band lies too low. So four distorted starting structures were relaxed again at a k-point where that band lies 0.67 eV higher. None gave a settled structure with those electrons localised in the gap. A DX centre isn't ruled out.", "F₂ is taken as no richer than at 1000 K and 1 bar, and all else is at 0 K. With the Fermi level less than 1.63 eV above the valence-band top its energy is below zero, so it would form until it had pushed the Fermi level back.", "Only the nearest neighbours are listed, so longer bonds may be left out. HSE06 often makes so wide a gap too narrow, by a few tenths of an eV or, in the widest, by over 2 eV, so levels may lie further from one edge or both than is given, and one just inside the true gap may be missed. The edges' error also passes into the formation energies of charged states, and of those with a shallow or localised carrier."], "on_the_method": {"known_error": "Twenty donors' levels were 0.15 eV from measured ones on average, but the seven deeper than 0.1 eV were 0.4 off and the worst 1.4; formation energies were 0.5 eV off for Schottky and Frenkel pairs, nearly all in halides, and a like calculation of neutral oxygen vacancies was 0.8 eV off."}}, "run_times": {"this_property": ["Our DFT code, r²SCAN single point (14 atoms, 3×3×3 k-mesh): 5 s on 4 vCPUs (Intel Xeon).", "Our DFT code, HSE06 single point (14 atoms, 3×3×3 k-mesh): 12 s on 16 vCPUs (AMD EPYC).", "Our DFT code, r²SCAN single point with band energies (14 atoms, 4×4×4 k-mesh, bands at 4 k-points): 7 s on 4 vCPUs (Intel Xeon).", "Our DFT code, r²SCAN DFPT Γ-point phonons, permittivity and Born charges with their ground state (14 atoms, 4×4×4 k-mesh, further k-points of its own for the field's response): 35 s on 16 vCPUs (AMD EPYC).", "pydefect, finite-size charge corrections, 9 runs: 2 to 4 s each on 4 vCPUs, summing to 27 s.", "Its runs, timed or not, include those on the perfect crystal, and any on an element, but not those behind its hull of competing phases."]}}